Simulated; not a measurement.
{"step": "SiBr2I* → SiBrI* + Br*", "face": "C54-TiSi₂(131)", "about": "Part of a network of reactions for the thermal atomic layer deposition of TiSi2 on itself. The slab was cut from the crystal at rev-vdW-DF2's lattice (a = 4.805, b = 8.267, c = 8.541 Å), and is 7.5 Å thick, with its lowest 50% of atoms held and Si and Ti outermost. In rev-vdW-DF2 its surface energy is 10% above that of the lowest face that was tried, (111), at chemical potentials midway between those of the film's equilibria with its two neighbouring solids. In rev-vdW-DF2's tests of this slab with Cl, CO and an adatom, a finer k-mesh than the energies' moved an energy of adsorption by up to 0.01 eV (0.8%), a wider cell (where the site was the same) by 0.008 eV (0.5%), and more held layers by 0.01 eV (0.7%), where the percentages are of those energies' mean size. By rev-vdW-DF2's static energies this ending would take up more Si even at the film's Si-poor limit, so a lone fragment here binds to a face that would probably be partly covered. The film is taken to be this form of the crystal, though it may grow in another, or be amorphous.", "method": "Plane-wave PAW DFT in our DFT code. rev-vdW-DF2 made the structures and vibrations, from starts that learned potentials proposed, and r²SCAN+rVV10, optB88-vdW and RPBE are single points on those structures. optB88-vdW is close kin to rev-vdW-DF2, so their agreement shows little, and RPBE has no dispersion, so it binds large fragments too weakly. A star marks what is adsorbed. Each fragment is alone in its cell on a clean face, where a film that grows is crowded and rough. Energies are electronic, with no zero-point energy unless they say so. The slab is Ti24Si48, with its lowest 36 atoms held, in a cell of 1.11 nm² by 25 Å, with a dipole correction. Its k-mesh is 2×2 shifted for structures and 3×3 shifted for energies, which are extrapolated from a Gaussian smearing of 0.2 eV. Each energy had a search for lower electronic states. rev-vdW-DF2's also tested for a magnet, and the other methods have spin only where it found one. Wavenumbers are with the slab held still, so by the reduced mass the stretch of a bond to one of its atoms is too low, by up to about half where that atom is much the lighter. Reactants and products are each at their lowest found, and apart, from runs that aren't among those timed here. Atoms count as bonded within 1.22 times the sum of their covalent radii plus 0.1 Å, and hollows of different stacking aren't told apart.", "search": "The learned potential PET-MAD began 18 scans and 40 guesses with the bonds half made, and refined the lowest, which it also tried at 24 other places. Another learned potential climbed from 32 copies of the lowest tops. DFT tried 3 of the lowest paths, and a lower one may exist. Moves between sites and conformers are taken to be faster than the step. One calculator jumped between all these structures, which is the likely cause of any warning on its trajectory's energy.", "known_errors": ["Against 15 barriers of small molecules on Ru, Rh, Ir and NiAl, derived from measurements (three are those of functionals that match molecular beams, one of them RPBE), the mean absolute error was 0.41 eV (46% of the mean size) in rev-vdW-DF2, 0.50 (55%) in r²SCAN+rVV10, 0.35 (39%) in optB88-vdW and 0.16 (18%) in RPBE. On average rev-vdW-DF2 put the 7 from the gas 0.56 eV (77%) too low, the 5 splittings on the surface 0.29 eV (31%) too low and the 3 recombinations 0.28 eV (22%) too high. In rev-vdW-DF2, 29 differences between them of over 0.2 eV (0.87 on average) were 58% off, and 86% had the right sign. So rev-vdW-DF2 missed our pass mark (0.2 eV and 25%, with differences under 50% off and 85% right in sign). RPBE met it. Trends between faces are barely tested. No measured case had a halogen, a precursor or a large ligand, or was on Mo or a silicide.", "A random 162 steps were searched again on PET-MAD alone, about three times as hard and from another seed. In rev-vdW-DF2 its top was over 0.1 eV lower (about 14% of a typical barrier) in 24, and that much higher in 11. Only 10 of the lower ones were converged saddles that lead to the products, and those were at most 0.5 eV lower.", "As a test of the program alone, VASP made r²SCAN+rVV10 single points on the same structures for 1099 steps of smaller fragments without spin. Its barriers differed from our DFT code's by a mean 0.004 eV (0.6% of their mean size), and by at most 0.03."], "outcome": "The top is a saddle that was converged on DFT's forces, with a negative curvature along its mode. DFT relaxations from its two sides gave the structures before and after it. Those could stop at 0.05 eV/Å, so either may be a shelf and no true minimum.", "top_above_the_reactants_eV": {"rev-vdW-DF2": 0.13, "r²SCAN+rVV10": 0.16, "optB88-vdW": 0.12, "RPBE": 0.14, "range": "0.04 eV, 29% of their mean size (0.04 eV without RPBE)"}, "reaction_energy_eV": {"rev-vdW-DF2": -1.19, "r²SCAN+rVV10": -1.41, "optB88-vdW": -1.2, "RPBE": -1.2, "range": "0.22 eV, 18% of their mean size (0.22 eV without RPBE)", "signs": "agree"}, "rates": {"about": "By transition-state theory, at kT/h over the highest in free energy of the top and the two sides, with no tunnelling, diffusion or count of equivalent paths. Where two fragments meet, a constant is per site, and is to be multiplied by both coverages. The adsorbate's atoms vibrate harmonically on a rigid slab, with imaginary modes and those under 50 cm⁻¹ raised to that, which understates the entropy of what is loosely bound.", "°C": [200, 300, 400], "forward": {"rev-vdW-DF2_zero_point_change_to_the_top_eV": -0.01, "rev-vdW-DF2_prefactor_over_the_top_at_300_°C_per_s": "2.7e+12", "log10_rate_constant_per_s": {"rev-vdW-DF2": [11.1, 11.3, 11.5], "r²SCAN+rVV10": [10.7, 11.0, 11.3], "optB88-vdW": [11.2, 11.4, 11.6], "RPBE": [11.0, 11.2, 11.4], "range": [0.5, 0.4, 0.3], "range_without_RPBE": [0.5, 0.4, 0.3]}}, "backward": {"rev-vdW-DF2_zero_point_change_to_the_top_eV": -0.02, "rev-vdW-DF2_prefactor_over_the_top_at_300_°C_per_s": "3.9e+12", "log10_rate_constant_per_s": {"rev-vdW-DF2": [-1.3, 1.1, 2.8], "r²SCAN+rVV10": [-4.0, -1.1, 1.0], "optB88-vdW": [-1.3, 1.1, 2.9], "RPBE": [-1.5, 1.0, 2.7], "range": [2.7, 2.2, 1.9], "range_without_RPBE": [2.7, 2.2, 1.9]}}}, "in_rev-vdW-DF2": {"apart": {"SiBr2I*": "Si to 1 Si and 2 Ti; Br to 1 Ti; I to 1 Ti", "Br*": "Br to 1 Ti", "SiBrI*": "Br to 1 Ti; Si to 3 Si and 2 Ti; I to 1 Ti"}, "along_the_path": {"before": {"eV_against_the_top_on_the_structures_mesh": -0.03, "parting_Si2–Br3_Å": 2.54, "bonded": "Si to 1 Si and 2 Ti; Br to 1 Ti; I to 1 Ti"}, "top": {"eV_against_the_top_on_the_structures_mesh": 0.0, "parting_Si2–Br3_Å": 2.9, "bonded": "Si to 1 Si and 2 Ti; Br to 1 Ti; I to 1 Ti"}, "after": {"eV_against_the_top_on_the_structures_mesh": -0.38, "parting_Si2–Br3_Å": 5.1, "bonded": "Si to 1 Si and 1 Ti; Br to 1 Ti; I to 1 Ti"}}, "at_the_top": {"bonds_to_the_slab_Å": {"Si2–Ti(s)": [2.48, 3.15], "Si2–Si(s)": [2.9], "Br3–Ti(s)": [2.54], "I4–Ti(s)": [2.75]}, "own_bonds_Å": {"Br1–Si2": 2.26, "Si2–Br3": 2.9, "Si2–I4": 2.79}, "bader_charge_e": -0.84, "bader_charges_e": {"Br1": -0.61, "Si2": 0.72, "Br3": -0.54, "I4": -0.4}, "work_function_eV": {"clean": 4.38, "with_it": 4.85}, "d_band_centre_of_the_bonded_atoms_when_clean_eV": 1.04, "largest_move_of_a_slab_atom_Å": 0.14, "wavenumbers_cm-1": "72i 28 34 37 63 76 89 107 112 156 201 410", "structure_Å": "Br1 0.00 0.00 3.69; Si2 -0.64 0.98 1.77; Br3 -3.47 0.81 2.37; I4 -0.86 3.58 2.76; Ti(s) 0.06 0.64 -0.58; Ti(s) -0.83 3.60 0.01; Si(s) -1.99 -0.78 -0.10; Ti(s) -4.44 0.39 0.07"}}, "doubts": ["Some of these results are doubtful; see the notes after them."], "notes_on_the_results": {"doubts": ["SiBrI* is 0.81 eV higher in rev-vdW-DF2 in the lowest pose found with no bond past the usual limit."]}, "run_times": ["a search for a fragment's poses with the learned potential PET-MAD (76 atoms): 567 s on 16 vCPUs (AMD EPYC).", "a search for a step's saddles with the learned potential PET-MAD (76 atoms): 908 s on 16 vCPUs (AMD EPYC).", "rev-vdW-DF2 search for a saddle and its ends in our DFT code, with the learned potential PET-MAD choosing the steps, 2 runs (76 atoms): 271 to 1,005 s each on 16 vCPUs (Intel Xeon).", "rev-vdW-DF2 relaxation of a slab in our DFT code (72 atoms): 31 s on 16 vCPUs (AMD EPYC).", "rev-vdW-DF2 single point on a slab in our DFT code, with a search for lower electronic states, 3 runs (72 to 76 atoms): 14 to 344 s each on 16 vCPUs (AMD EPYC).", "r²SCAN+rVV10 single point on a slab in our DFT code, with a search for lower electronic states, 2 runs (72 to 76 atoms): 95 to 104 s each on 16 vCPUs (AMD EPYC).", "optB88-vdW single point on a slab in our DFT code, with a search for lower electronic states, 2 runs (72 to 76 atoms): 31 to 54 s each on 16 vCPUs (AMD EPYC).", "RPBE single point on a slab in our DFT code, with a search for lower electronic states, 2 runs (72 to 76 atoms): 37 to 40 s each on 16 vCPUs (AMD EPYC, Intel Xeon).", "searches for saddles and their ends with a learned potential, and not DFT (76 atoms): 18 s on one shared H100.", "rev-vdW-DF2 force constants of an adsorbate by finite differences in our DFT code (76 atoms): 304 s on 16 vCPUs (Intel Xeon)."]}